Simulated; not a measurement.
{"subject": "Segregation of C in place of Si to the coincidence interface of C54 TiSi2(001) with Si-terminated 3C-SiC(111)", "series": ["Guests in place of Si at the coincidence interface of C54 TiSi2(001) with Si-terminated 3C-SiC(111), in which the guest changes", "C in place of Si at the interfaces of TiSi2 (C54), in which the other material or the faces that meet changes"], "method": "Plane-wave PAW r²SCAN, at a cutoff of 390 eV, with no spin–orbit coupling, zero-point energy or entropy. The periodic cell has 119 sites and one guest for every 0.59 nm² of the interface, 8.2 Å from its images. Its size is fixed, and its second interface, whose atoms are held, is 14.9 Å away across the TiSi2. The learned potential PET-MAD proposed forms at the interface from 62 starts. r²SCAN relaxed 7 of those forms, mostly the likeliest to be lowest. The perfect crystal, in a cell of 96 sites, was searched likewise. Throughout, the perfect crystal included, the guest replaces one Si atom. It may prefer another sort of site, which isn't compared here. A guest beside a vacancy wasn't tried, and a large one may lie lower there. Nor was it tried on the sites of the SiC or inside that, where it may lie lower. Relaxations ran to 0.015 eV/Å, looser than the program's default, on 6 k-points with a Gaussian smearing of 0.25 eV. Each energy is a single point on 39 k-points, at a smearing of 0.15 eV, with a search for lower electronic states, extrapolated to no smearing. In those the program solves a few k-points and interpolates to the rest, which isn't its default, and the search's trials take a coarser mesh. The other cells' meshes are about as dense. The other methods are such single points on r²SCAN's lowest structures, scaled to their own volume of TiSi2: PBEsol (390 eV, lengths × 0.996) and RPBE (390 eV, lengths × 1.0114). Neighbours are an element's atoms up to 1.25 times as far as its nearest. A Bader charge is left out where the program warned that the basins are ill-defined. A segregation energy is a form's energy less that of the guest's lowest form in the perfect crystal, so a negative one means that the interface binds it. Whether the guest would dissolve or precipitate isn't tested.", "known_errors": "In our tests on 6 cases at interfaces, twice the area moved the lowest segregation energy by 0.04 eV on average (8% of the mean size, and at most 0.11 eV), and the change in the work of separation by 0.07 eV on average (8% of the mean size, and at most 0.18 eV). Harder searches on other potentials found a form over 0.05 eV lower, in the bulk or at the interface, in none of 20 random cases, and on the faces in 4 of 20. None of those tests had a compound wire or SiO2. ", "lab_check": "Too few measurements could be compared to pass or fail our segregation energies at interfaces. Against the only one, a loosely measured enthalpy at Al's interface with Al₂O₃, r²SCAN bound the guest too weakly, by 57% of the measured size.", "clean_interface": {"method": "r²SCAN", "surface_cells_of_wire_and_partner": [3, 7], "angle_between_their_shortest_lattice_vectors_deg": 10.7, "wire_strain_percent": 0, "partner_principal_strains_percent": [1.6, 1.0], "wire_thickness_A": 14.9, "partner_thickness_A": 10.3, "wire_atoms_in_a_full_layer": 9, "wire_atoms_added_at_the_interface": 0, "wires_outer_layers": [{"atoms": 9, "spacing_from_the_partners_first_layer_A": 2.26}], "pairs_across_the_interface": {"Si-C": {"shortest_A": 3.11}, "Si-Si": {"shortest_A": 2.36, "within_2.66_A": {"pairs_per_nm2": 10.2, "mean_A": 2.51}}, "Ti-C": {"shortest_A": 2.49, "within_2.83_A": {"pairs_per_nm2": 3.4, "mean_A": 2.57}}, "Ti-Si": {"shortest_A": 2.61, "within_3.25_A": {"pairs_per_nm2": 15.3, "mean_A": 2.81}}}, "work_of_separation_J_m2": 2.83, "parted_face": "The faces keep the interface's own arrangement or number of atoms, so they aren't both perfect.", "work_of_adhesion_against_a_perfect_face_J_m2": 2.8, "work_of_parting_one_layer_within_the_wire_J_m2": 2.85, "found_by": "learned potentials' searches over translations and the number of the wire's formula units, with the lowest forms relaxed in r²SCAN. The orientation and termination were chosen, and the interface was kept sharp.", "antisites": "The clean interface already has Ti on a site of the crystal's Si (0.8 Å from the plane) and Si on a site of the crystal's Ti (1.4 Å from the plane). Sites here are named by their atoms in the clean cell. So a guest or vacancy in such an atom's place is really on the other sublattice, and its binding includes that antisite's removal, while the other element in its place restores the crystal's order."}, "in_the_perfect_crystal": [{"form": "off its site, with one Si site left empty 1.7 Å away", "r²SCAN": {"site_without_the_guest": {"neighbours": "5 Si at a mean 2.66 Å and 5 Ti at a mean 2.67 Å", "Voronoi_volume_A3": 13.9}, "guest_off_that_site_A": 1.73, "guest_to_neighbours_A": {"Si": [1.92, 1.92, 1.93], "Ti": [2.47, 2.55, 2.57, 2.61]}, "guest_Voronoi_volume_A3": 11.7, "largest_move_of_the_host_A": 0.23, "guest_Bader_charge_e": -2.54}}], "at_the_interface": [{"form": "in place of Si, 0.8 Å from the plane", "such_places_per_nm2": 1.7, "r²SCAN": {"site_without_the_guest": {"neighbours": "5 Si at a mean 2.68 Å, 4 Ti at a mean 2.62 Å and 2 C at a mean 3.43 Å", "Voronoi_volume_A3": 14.5}, "guest_off_that_site_A": 1.14, "guest_to_neighbours_A": {"Si": [1.88, 1.88], "Ti": [2.09, 2.11, 2.35]}, "guest_Voronoi_volume_A3": 11.2, "largest_move_of_the_host_A": 1.15, "guest_Bader_charge_e": -2.42, "segregation_energy_eV": -2.66}}, {"form": "off its site, 0.5 Å from the plane, with one Si site (the roomiest) left empty 3.0 Å away", "such_places_per_nm2": 1.7, "r²SCAN": {"site_without_the_guest": {"neighbours": "6 Si at a mean 2.65 Å, 2 Ti at a mean 2.67 Å and 3 C at a mean 3.68 Å", "Voronoi_volume_A3": 15.4}, "guest_off_that_site_A": 2.97, "guest_to_neighbours_A": {"Si": [1.77, 1.8, 1.83], "Ti": [2.1]}, "guest_Voronoi_volume_A3": 10.8, "largest_move_of_the_host_A": 0.43, "guest_Bader_charge_e": -2.68, "segregation_energy_eV": -2.53}}, {"form": "in place of Si, 0.8 Å from the plane", "such_places_per_nm2": 1.7, "r²SCAN": {"site_without_the_guest": {"neighbours": "4 Si at a mean 2.54 Å, 3 Ti at a mean 2.62 Å and 3 C at a mean 3.47 Å", "Voronoi_volume_A3": 14.8}, "guest_off_that_site_A": 1.38, "guest_to_neighbours_A": {"Si": [1.9, 1.93, 1.95], "Ti": [2.25, 2.41]}, "guest_Voronoi_volume_A3": 11.6, "largest_move_of_the_host_A": 0.41, "guest_Bader_charge_e": -2.55, "segregation_energy_eV": -2.01}}, {"form": "in place of Si, 0.6 Å from the plane", "such_places_per_nm2": 1.7, "r²SCAN": {"site_without_the_guest": {"neighbours": "3 Ti at a mean 2.61 Å, 7 Si at a mean 2.77 Å and 3 C at a mean 3.50 Å", "Voronoi_volume_A3": 14.8}, "guest_off_that_site_A": 1.23, "guest_to_neighbours_A": {"Si": [1.83, 1.89, 1.91], "Ti": [2.12]}, "guest_Voronoi_volume_A3": 12.3, "largest_move_of_the_host_A": 0.85, "guest_Bader_charge_e": -2.58, "segregation_energy_eV": -1.77}}, {"form": "in place of Si, 2.0 Å from the plane", "such_places_per_nm2": 1.7, "r²SCAN": {"site_without_the_guest": {"neighbours": "4 Si at a mean 2.64 Å, 4 Ti at a mean 2.59 Å and 4 C at a mean 3.58 Å", "Voronoi_volume_A3": 14.7}, "guest_off_that_site_A": 1.37, "guest_to_neighbours_A": {"Si": [1.91, 1.99], "Ti": [2.08, 2.08, 2.11]}, "guest_Voronoi_volume_A3": 11.8, "largest_move_of_the_host_A": 0.16, "guest_Bader_charge_e": -2.23, "segregation_energy_eV": -1.49}}, {"form": "off its site, 0.7 Å from the plane, with one Si site left empty 2.6 Å away", "such_places_per_nm2": 1.7, "r²SCAN": {"site_without_the_guest": {"neighbours": "6 Si at a mean 2.68 Å and 5 Ti at a mean 2.76 Å", "Voronoi_volume_A3": 14.2}, "guest_off_that_site_A": 2.58, "guest_to_neighbours_A": {"Si": [1.85, 1.91, 1.97, 2.05], "Ti": [2.33]}, "guest_Voronoi_volume_A3": 10.6, "largest_move_of_the_host_A": 0.79, "segregation_energy_eV": -1.48}}, {"form": "in place of Si, 3.4 Å from the plane (the tightest site)", "such_places_per_nm2": 1.7, "r²SCAN": {"site_without_the_guest": {"neighbours": "7 Si at a mean 2.67 Å and 4 Ti at a mean 2.69 Å", "Voronoi_volume_A3": 13.6}, "guest_off_that_site_A": 0.44, "guest_to_neighbours_A": {"Si": [1.93, 1.99, 2.06], "Ti": [2.35, 2.51, 2.52]}, "guest_Voronoi_volume_A3": 10.9, "largest_move_of_the_host_A": 0.79, "guest_Bader_charge_e": -2.19, "segregation_energy_eV": -1.18}}], "lowest_form": {"segregation_energy_eV": {"r²SCAN": -2.66, "PBEsol": -2.34, "RPBE": -2.34}, "agreement": "The methods agree on the sign. In r²SCAN, PBEsol and RPBE the interface binds the guest. They span 0.32 eV, or 12% of the largest."}, "cohesion": {"method": "The cell is parted between its two materials by 13 Å of vacuum, with a dipole correction, and relaxed. The change in the work of separation is the guest's energy on the faces less that in its lowest form at the interface (Rice and Wang's measure), so a positive one strengthens it and a negative one embrittles it. This is ideal brittle parting, with no plasticity, and it matters only as far as the guest gathers there. r²SCAN relaxed 6 of the potential's forms on the faces. The two materials stay joined at the cell's second interface.", "lab_check": "This sort missed its lab check, of the sign of a guest's effect on adhesion. With the guest in the lowest form that counted on either face, r²SCAN (in some cases r²SCAN+rVV10) had the right sign in 12 of 13 cases where it lowers a measured adhesion, and in 6 of 11 where it raises one (3 of 11 before we found values on oxides' faces unsound, and stopped counting them). With the guest kept on the wire's face those were 9 of 13 and 9 of 11. Most of the measurements are loose, and a bare face can be far more reactive than a real one.", "doubts": ["Some of these results are doubtful; see the notes after them."], "with_the_guest_on_the_face_of_the_wire": {"form": "in place of Si, 0.1 Å beneath the outermost plane of the face of TiSi2", "r²SCAN": {"site_without_the_guest": {"neighbours": "1 Si at a mean 2.39 Å and 4 Ti at a mean 2.62 Å"}, "guest_off_that_site_A": 0.98, "guest_to_neighbours_A": {"Si": [1.82], "Ti": [2.01, 2.13, 2.25, 2.33]}, "largest_move_of_the_host_A": 1.11, "guest_Bader_charge_e": -2.21, "change_in_work_function_eV": -0.23, "segregation_energy_eV": -2.89}, "change_in_work_of_separation_eV_per_guest": {"r²SCAN": -0.23, "PBEsol": -0.54, "RPBE": -0.44}}, "with_the_guest_on_the_face_of_the_other_material": {"form": "0.8 Å beyond the outermost plane of the face of SiC, with one Si site left empty on the other face", "r²SCAN": {"site_without_the_guest": {"neighbours": "4 Si at a mean 2.67 Å and 3 Ti at a mean 2.58 Å"}, "guest_to_neighbours_A": {"C": [1.66], "Si": [1.93, 1.93, 1.93]}, "largest_move_of_the_host_A": 0.33, "guest_Bader_charge_e": -1.69, "change_in_work_function_eV": 0.01}}, "notes_on_the_results": {"doubts": ["In r²SCAN, PBEsol and RPBE, on the faces, the cell without the guest is magnetic, and the guest can change its moments."]}}, "structure": {"about": "The lowest form at the interface, relaxed in r²SCAN, in Å, from the guest outwards. The interface is normal to z.", "cell": [[7.115, 4.132, 0.0], [-7.158, 4.132, 0.0], [-0.29, -1.287, 25.18]], "atoms": "C 0.00 0.00 0.00; Si -0.65 1.65 -0.61; Si -0.04 -0.05 1.88; Ti -2.01 -0.58 -0.17; Ti 1.17 -1.75 -0.12; Ti 0.40 -0.27 -2.30; C 1.28 -1.31 2.47; C 0.27 1.66 2.60; C -1.77 -0.68 2.47; Si -2.01 0.92 -2.41; Si 3.25 -0.11 -0.56; Si -1.55 -3.08 -0.34; Si 0.45 2.51 -2.52; Si 1.95 2.29 1.97; Si -1.00 2.90 1.88; Si 2.72 2.35 -0.33; Si -2.01 -1.79 -2.40; Si 3.01 -0.70 1.89; Si -3.20 0.52 2.00; Si -2.10 -2.51 1.98; Si 0.41 -2.98 -2.38; Ti 0.49 3.80 -0.33; Si 0.91 -3.18 1.99; Si 2.73 -1.71 -2.31; Si 2.87 1.14 -2.58; Si -4.08 0.81 -0.22; C 3.30 1.07 2.57; C -2.77 2.28 2.51; C -0.77 -3.64 2.71; Si -0.76 0.35 -4.53; Si 0.23 1.66 4.47; Si 1.26 -1.29 4.42; Si -1.80 -0.69 4.44; Si 1.64 -0.97 -4.51; Ti -4.33 -0.36 -2.42; Ti 1.62 1.76 -4.61; Ti -0.74 -2.39 -4.56; C 1.58 0.47 5.08; C -1.48 1.07 5.07; C -0.44 -1.86 5.08; C -4.84 -0.11 2.68; Si -0.77 3.14 -4.57; Si -3.08 -1.00 -4.57; Si 3.29 1.06 4.47; Ti 5.14 -0.36 -2.42; Si -2.82 2.27 4.44; Ti -3.15 1.75 -4.48; Si -0.78 -3.65 4.54; Si 3.98 0.34 -4.61; C 0.54 3.43 5.13; C 2.63 -2.45 5.07; C -3.49 -1.29 5.09; Si -4.87 -0.11 4.52; Si -0.66 -0.99 -6.68; C 4.64 -0.11 5.12; Si 1.66 0.34 -6.70; Ti -0.69 1.75 -6.68; Si 1.56 0.48 6.98; Si -5.58 0.38 -4.54; Si -1.49 1.07 6.98; Si -0.46 -1.87 6.99; Ti 1.71 -2.38 -6.68; Si -3.12 0.36 -6.67; Si 1.72 3.18 -6.71; C -0.14 -0.11 7.63; Si 2.59 -2.45 6.97; Si 4.12 -1.01 -6.69; Si -3.53 -1.30 6.98; Ti 4.05 1.76 -6.72; C 1.87 2.25 7.59; C 2.92 -0.69 7.61; C -1.18 2.82 7.63; C 0.90 -3.05 7.60; C -3.20 0.49 7.59; C -2.17 -2.45 7.60; Si 4.62 -0.11 7.01; Si 0.58 1.08 -8.82; Si 0.51 -1.67 -8.81; Ti -1.86 -0.28 -8.81; Ti 2.91 -0.31 -8.82; Si 6.42 0.35 -6.70; Si -1.91 2.43 -8.82; Si -0.17 -0.12 9.54; Ti 0.51 3.79 -8.84; Si 2.84 2.44 -8.89; Si -6.60 -0.70 7.00; Si -4.20 1.07 -8.86; Si 1.86 2.26 9.48; Si 2.90 -0.69 9.50; Si -3.23 0.50 9.46; Si 0.85 -3.06 9.50; Si -1.21 2.86 9.54; Si -2.18 -2.47 9.50; C 0.16 1.63 10.18; C 1.24 -1.29 10.17; Si 5.30 1.06 -8.82; C -1.86 -0.66 10.18; C 3.20 1.12 10.10; C -0.83 -3.64 10.03; Ti 0.52 -0.29 -11.01; Si -1.84 -1.72 -10.86; C 4.23 -1.86 10.18; Si -1.75 1.16 -10.99; C -4.92 -0.13 10.10; Si 0.56 2.33 -11.01; Si 0.66 -3.00 -10.85; Si 3.01 1.09 -10.97; Si 2.94 -1.70 -10.95; Ti -4.17 -0.31 -11.13; Ti 1.58 0.41 11.91; Si -1.42 -1.17 12.07; Ti 5.43 -0.33 -11.00; Si -0.25 2.15 12.08; Si 1.52 -2.10 12.07; Ti -3.28 0.56 12.00; Si -3.26 -2.76 12.00; Si 3.97 -1.06 12.06; Ti -0.84 -3.64 12.21; Si -5.57 -0.37 11.97"}, "run_times": ["relaxations with the learned potential PET-MAD, which propose the guest's sites, 3 runs (96 to 119 atoms): 109 to 289 s each on 16 vCPUs (AMD EPYC, Intel Xeon).", "r²SCAN relaxation, 32 runs (96 to 119 atoms): 55 to 2,584 s each on 8 vCPUs (AMD EPYC, AMD EPYC 9755, Intel Xeon).", "r²SCAN single point, with a search for lower electronic states, in the DFT code, 10 runs (96 to 119 atoms): 425 to 2,037 s each on 8 vCPUs (AMD EPYC, Intel Xeon).", "PBEsol stresses of the perfect crystal, for its lattice, in the DFT code (6 atoms): 76 s on 16 vCPUs (AMD EPYC).", "PBEsol single point, with a search for lower electronic states, in the DFT code, 4 runs (96 to 119 atoms): 195 to 2,036 s each on 8 vCPUs (AMD EPYC, Intel Xeon).", "RPBE stresses of the perfect crystal, for its lattice, in the DFT code (6 atoms): 59 s on 16 vCPUs (AMD EPYC).", "RPBE single point, with a search for lower electronic states, in the DFT code, 4 runs (96 to 119 atoms): 189 to 2,092 s each on 8 vCPUs (AMD EPYC, Intel Xeon).", "r²SCAN single point, with a search for lower electronic states, in the DFT code, 2 runs (119 atoms): 45 to 60 s each on one H200.", "r²SCAN single point, with a search for lower electronic states, in the DFT code, 5 runs (119 atoms): 35 to 57 s each on one H100.", "r²SCAN single point, with a search for lower electronic states, in the DFT code (119 atoms): 873 s on 16 vCPUs (Intel Xeon).", "PBEsol single point, with a search for lower electronic states, in the DFT code, 3 runs (119 atoms): 31 to 39 s each on one H100.", "PBEsol single point, with a search for lower electronic states, in the DFT code (119 atoms): 30 s on one H200.", "RPBE single point, with a search for lower electronic states, in the DFT code, 3 runs (119 atoms): 31 to 39 s each on one H100.", "RPBE single point, with a search for lower electronic states, in the DFT code (119 atoms): 33 s on one H200."]}